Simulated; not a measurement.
{"formula": "Y2Si(PO4)2(P2O7)", "space_group": "P2_12_12", "property": "effective masses", "method": {"name": "r²SCAN without spin–orbit coupling or phonons, as the bare bands' conductivity masses, averaged over each edge's carriers at 300 K", "program": "The DFT code and BoltzTraP2 26.3.1", "known_error": "We have no test on bands as narrow as its holes', whose masses depend strongly on the functional, and whose real carriers often hop as small polarons, while in our tests the electrons' masses of 12 semiconductors were 8% off HSE06's."}, "notes": ["A carrier's mass is the harmonic mean over directions.", "The distance to the next band is the least at one k-point, among the states within 0.1 eV of the edge.", "Values are capped at 50 mₑ. A heavier mass is only rough, and the interpolation's noise can make it far too light.", "Coordinates of k are in the reciprocal axes of the conventional cell.", "The remaining notes are on the crystal's structure and ground state.", "A crystal with this formula and space group has been made, but this one began from another, predicted structure, and needn't have the same arrangement of atoms.", "The gap in r²SCAN is typically 20 to 30% too narrow, by our tests."], "values": {"electron_mass_mₑ": 0.56, "electron_masses_by_direction_mₑ": {"along b": 0.54, "along a": 0.57, "along c": 0.58}, "electron_density_of_states_mass_mₑ": 0.56, "effective_density_of_conduction_states_at_300_K_per_cm3": 1e+19, "conduction_bottom_at": "Γ", "distance_to_the_next_conduction_band_eV": 0.42, "hole_mass_mₑ": 4.0, "hole_masses_by_direction_mₑ": {"along a": 2.0, "along c": 4.2, "along b": "over 50"}, "hole_density_of_states_mass_mₑ": 5.6, "effective_density_of_valence_states_at_300_K_per_cm3": 3.4e+20, "valence_top_at": "zone-boundary point k = (0, 0, 0.5)", "distance_to_the_next_valence_band_eV": 0.0}, "structure": {"cell": {"a": 7.007, "b": 16.355, "c": 5.46}, "sites": [["Y", "4c", 0.0938, 0.2837, 0.1324], ["Si", "2a", 0, 0, 0.5374], ["P", "4c", 0.088, 0.1692, 0.686], ["P", "4c", 0.1349, 0.4273, 0.6508], ["O", "2b", 0, 0.5, 0.5705], ["O", "4c", 0.0773, 0.7922, 0.8308], ["O", "4c", 0.0718, 0.0726, 0.7177], ["O", "4c", 0.0931, 0.3982, 0.9035], ["O", "4c", 0.087, 0.1856, 0.4152], ["O", "4c", 0.1225, 0.3655, 0.4514], ["O", "4c", 0.1645, 0.97, 0.3504], ["O", "4c", 0.2354, 0.6986, 0.1749]], "relaxed_in": "r²SCAN", "starting_structure": "a calculated one from the Open Quantum Materials Database"}, "ground_state": {"method": "r²SCAN", "program": "dft", "energy_above_hull_meV_per_atom": 11, "magnetic_order": "none"}, "notes_on_the_results": {"notes": ["Holes, whose edge lies at the zone-boundary point k = (0, 0, 0.5): 1.98 mₑ along a, 4.16 along c and 1800 along b, with a harmonic mean of 4.02. Their density-of-states mass, with all bands and valleys, is 5.63 mₑ. Two bands meet at the edge, to within 5 meV."]}, "run_times": {"this_property": ["r²SCAN single point with band energies, 6 runs (44 atoms, 18 k-points): from 24 s (bands at 27 k-points) to 4.2 min (bands at 320 k-points) on 16 vCPUs (AMD EPYC), summing to 12 min.", "r²SCAN single point with band energies (44 atoms, 18 k-points, bands at 1 k-point): 34 s on 4 vCPUs (AMD EPYC).", "BoltzTraP2, band interpolation and Boltzmann transport (44 atoms, 13 bands, 341 irreducible k-points): 8 s on 4 vCPUs (AMD EPYC).", "Together these used 3.1 vCPU-hours."]}}